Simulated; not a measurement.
{"formula": "KCeO2", "space_group": "R-3m", "property": "magnetic ground state among collinear orders", "method": {"name": "r²SCAN+U (U = 1 eV on Ce)", "program": "dft", "known_error": "On oxides and halides of Ce and uranium we have tested it on only two measured magnets, which are too few to give its error."}, "notes": ["The moments are spins alone, and a site's is that within a sphere whose radius is about 0.4 of its atom's shortest bond.", "The electrons with a U may settle in several states, and this is the lowest that a search found in this cell. The moment on Ce is the spin alone, without the orbital moment, which opposes the spin and is usually larger.", "In our tests on UO₂, CeO₂ and CeF₃, the gap in r²SCAN+U was about 1 to 3 eV too narrow (against the measured gaps in Chen and Kaltsoyannis, J. Phys. Chem. C 126, 11426, 2022; Lukens et al., Chemical Science, 2023; and Itoh et al., Journal of Luminescence, 2009).", "The nearest spins form triangles, whose three spins can't all be opposed. So a non-collinear order, which this search leaves out, may be lower."], "caution": "Some of these results are doubtful; see the notes after them.", "structure": {"cell": {"a": 3.66, "c": 18.636}, "sites": [["K", "3a", 0, 0, 0], ["Ce", "3b", 0, 0, 0.5], ["O", "6c", 0, 0, 0.2307]], "relaxed_in": "r²SCAN+U (U = 1 eV on Ce)", "starting_structure": "a calculated one from the Alexandria database"}, "values": {"magnetic_order": "antiferromagnetic", "kind_of_order_is_decided_in_this_method": true, "net_moment_μB_per_formula_unit": 0.0, "site_moments_μB": {"Ce": [0.93, -0.93]}, "list_of_orders": [{"order": "the ground state's order (spins opposed in 2/3 of the Ce–Ce pairs at 3.66 Å, 1/3 at 6.34 Å and 2/3 at 6.56 Å)", "energy_meV_per_magnetic_atom": -0.9}, {"order": "spins opposed in 2/3 of the Ce–Ce pairs at 3.66 Å, 1/3 at 6.34 Å and 1/3 at 6.56 Å", "energy_meV_per_magnetic_atom": -0.9}, {"order": "spins opposed in 2/3 of the Ce–Ce pairs at 3.66 Å, 2/3 at 6.34 Å and 1/3 at 6.56 Å", "energy_meV_per_magnetic_atom": -0.8}, {"order": "spins opposed in 2/3 of the Ce–Ce pairs at 3.66 Å, 2/3 at 6.34 Å and 2/3 at 6.56 Å", "energy_meV_per_magnetic_atom": -0.8}, {"order": "parallel spins", "energy_meV_per_magnetic_atom": 0}]}, "ground_state": {"method": "r²SCAN+U", "program": "dft", "energy_above_hull_meV_per_atom": 0}, "notes_on_the_results": {"notes": ["By their coarse meshes of k-points, the list's energies can be several meV off.", "The lowest orders that were compared lie within 1 meV per magnetic atom of each other, so in this method the crystal would order only below about 10 K, if at all, unless other pairs of spins couple more strongly.", "Spins are opposed in 2/3 of the Ce–Ce pairs at 3.66 Å.", "This is the lowest state found from eight collinear starts. The list's distances and energies, per Ce, are from rougher runs with fewer k-points, on the structure relaxed from parallel spins. With the full k-points, and relaxed only where that promised a gain, this state lies 0.9 meV per Ce below parallel spins. Relaxing this order promised next to no gain, so its structure is the one to which the parallel start relaxed. The list leaves out further states, from −0.4 up."]}}